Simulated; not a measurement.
{"formula": "LiGeBO4", "space_group": "I-4", "property": "spin–orbit splittings at the band edges", "method": {"name": "r²SCAN with spin–orbit coupling", "program": "dft", "known_error": "In our tests on 11 semiconductors with no atom heavier than tellurium, r²SCAN's split-off energies were typically 5% under the measured ones (in Carrier and Wei, arXiv:cond-mat/0403409), while its gaps are usually too narrow, and its spin splittings have had only one test against measurement (Sakano et al., arXiv:1205.3005)."}, "notes": ["The bands, and so the gap, were made self-consistent with spin–orbit coupling, with no atom moved.", "Coordinates of k are in the reciprocal axes of the conventional cell.", "The remaining notes are on the crystal's structure and ground state.", "The gap in r²SCAN is typically 20 to 30% too narrow, by our tests."], "values": {"r²SCAN_gap_without_the_coupling_eV": 5.51, "r²SCAN_gap_with_the_coupling_eV": 5.51, "valence_top_at": "near k = (0.63, 0.08, 0.01)", "conduction_bottom_at": "Γ", "valence_spin_splitting_meV": 3, "conduction_spin_splitting_meV": 0, "conduction_spin_splitting_coefficient_α_eV_Å": "under 0.05"}, "structure": {"cell": {"a": 4.496, "c": 6.909}, "sites": [["Li", "2a", 0, 0, 0], ["Ge", "2b", 0, 0, 0.5], ["B", "2c", 0, 0.5, 0.25], ["O", "8g", 0.1706, 0.287, 0.3679]], "relaxed_in": "r²SCAN", "starting_structure": "a measured one from the Crystallography Open Database"}, "ground_state": {"method": "r²SCAN", "program": "dft", "energy_above_hull_meV_per_atom": 0, "magnetic_order": "none"}, "notes_on_the_results": {"notes": ["Without the coupling, neither edge is a threefold level that lies clear of the other bands, so no split-off energy is given.", "Spins at the valence edge: the band's two branches lie 3.0 meV apart. The edge is a valley away from the k-points at which time reversal makes them meet, so it has no linear coefficient.", "Spins at the conduction edge: the band's two branches lie within 1 meV of each other. Near Γ they have no splitting that is linear in k, or one with a coefficient under 0.05 eV Å."]}, "run_times": {"this_property": ["r²SCAN+SOC single point with band energies (7 atoms, 5×5×5 k-mesh, with a search for the band edges over many further k-points): 8 s on 16 vCPUs (AMD EPYC)."]}}